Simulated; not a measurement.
{"material": "Two layers of GeI₂, antiparallel", "series": ["One layer on GeI₂, antiparallel, on a common lattice: the upper layer changes", "GeI₂ on one layer, antiparallel, on a common lattice: the lower layer changes", "Bilayers of one compound, octahedral (T), in which one layer is the mirror image of the other: the compound changes"], "method": "Plane-wave PAW DFT in VASP, with static nuclei and a dipole correction, for a free-standing stack. It's relaxed in r²SCAN+rVV10 at 480 eV and 9×9 k-points, and again in each of rev-vdW-DF2, optB86b-vdW and LDA, on that method's own lattice. The lattice is the lone layer's. HSE06-D3(BJ) gives single points on the r²SCAN+rVV10 structures, at 350 eV and 6×6 k-points. Levels are generalised Kohn–Sham ones, on the mesh and the lines of symmetry, or for HSE06 on its mesh and at the main method's edges and valleys. Spin–orbit coupling is left out unless it's named, and starts with spin were tried in r²SCAN+rVV10. Each layer's type of structure is assumed, and it may never have been made in that form. The whole upper layer is shifted along the cell's long diagonal, and at each shift only its mean place in the plane is held. Each stacking keeps its symmetry, which in the hollows is threefold. Barriers and stresses are read from a Fourier series through those energies and slopes. Real bilayers switch by moving their walls, so the barrier gives no coercive field. The FFT grids are set by hand, so that compared runs share them, and VASP warns wherever one is under its accurate size.", "definitions": "In the eclipsed stacking the facing anions lie over each other, and the hollow ones are a third and two thirds of the cell's long diagonal from it. A stacking's letters are its planes' sites from the bottom, with capitals for the anions and a space between layers. Two layers are parallel if the sites run the same way from the first plane of each to its second. The binding energy is against the layers alone on the same lattice, per area of one interface, and a spacing is between the facing planes of atoms. The potential's step is the electrostatic potential in the vacuum above less that below, and so is positive where the dipole points up. An electron's vacuum level is that much higher below than above. The polarisation is the dipole per area, which is ε₀ times the step. The moved electrons are those that cross the middle of a gap as the layers are put together.", "known_errors": ["Against measurements, r²SCAN+rVV10's mean absolute error, as a share of their mean, is 16% for the steps of BN's and four dichalcogenides' parallel stacks of 2 to 6 layers (chiefly Wang et al., arXiv:2108.07659, and Cao et al., arXiv:2407.20303; 14 values, mostly too low; 18% in changes between like cases, with 13 of 16 the right way; mark met); 2.8% for a BN bilayer's steps up to 1.7 GPa (arXiv:2609.30491; 5 values, mostly too high; 13% in changes between like cases, with 10 of 10 the right way; mark met); 6% for the splittings at K between the layers of WSe₂ (2 values; 36% in changes between like cases, with 1 of 1 the right way; mark met); 7% for bilayers' shear modes (10 values, mostly too low; 29% in changes between like cases, with 4 of 4 the right way; mark met); 6% for their breathing modes (7 values, mostly too low; 48% in changes between like cases, with 5 of 5 the right way; mark met); 51% for a shear wall's width in WS₂ (Weston et al., arXiv:1911.12664, who don't define it; 1 value, too high; mark missed); 0.3% for hexagonal layers' lattice constants, against their bulk crystals' (11 values, mostly too high; 2.2% in changes between like cases, with 53 of 53 the right way; mark met); 1.6% for the distances between layers' middles, against their bulk crystals' (13 values, mostly too high; 3.4% in changes between like cases, with 67 of 67 the right way; mark met). The marks are our own, and were set beforehand.", "Barriers and binding energies weren't checked against measurements. In an early sample of these bilayers, the bridge's energy differs from the RPA's by 6% (40 cases, and 30% at worst) in r²SCAN+rVV10, and by 77% (40 cases, mostly above, and 124% at worst) in HSE06-D3(BJ). Neither the RPA nor HSE06-D3(BJ) has its own spacings, on which that energy depends steeply.", "The LDA has no long-range dispersion. Its binding energies in an early sample of bilayers differ from r²SCAN+rVV10's by 34% (144 cases, mostly below, and 50% at worst).", "In an early sample, Quantum ESPRESSO differs from VASP by 7% (47 cases, mostly below, and at worst −9.9 against +1.9 mV) in the step, and 11% (56 cases, mostly below, and 18% at worst) in the bridge's energy. Each such percentage is the sum of the differences' sizes over the sum of the values'. A later case can differ by more than the sample's worst.", "A Janus layer's own step differs between the codes through Quantum ESPRESSO's potentials, which were made for PBE. In one MoSSe layer its step is 11% under VASP's with PseudoDojo's and 5% over with SG15's, while harder potentials move VASP's by under 2%.", "Band edges and gaps weren't checked against measurements. These methods' gaps, HSE06's included, are usually under a free layer's quasiparticle gap."], "layers_from_the_bottom": [{"layer": "GeI₂", "structure": "octahedral (T)", "r²SCAN+rVV10": {"own_lattice_constant_A": 4.221, "strain_percent": 0.0, "size_of_its_own_step_V": 0.0}}], "symmetry": "The two hollow stackings are each other's mirror images, with the same energy and opposite dipoles. So only the first is listed, and the bridge and the eclipsed stacking have no vertical dipole.", "lattice_constant_A": {"r²SCAN+rVV10": 4.221, "rev-vdW-DF2": 4.231, "optB86b-vdW": 4.215, "LDA": 4.137}, "binding_energy_in_the_lower_hollow_meV_per_A2": {"r²SCAN+rVV10": 12.47, "LDA": 9.0}, "stackings": {"first hollow": {"sites": "AbC AcB", "spacing_A": {"r²SCAN+rVV10": 3.468, "rev-vdW-DF2": 3.377, "optB86b-vdW": 3.375, "LDA": 3.222}, "potential's_step_mV": {"r²SCAN+rVV10": 4.8, "rev-vdW-DF2": 9.7, "optB86b-vdW": 9.3, "LDA": 11.7, "HSE06-D3(BJ)": 5.1}, "upward_force_left_on_the_upper_layer_eV_per_A_per_cell": {"HSE06-D3(BJ)": -0.07}, "electrons_moved_up_1e12_per_cm2": {"r²SCAN+rVV10": [-0.2]}, "rise_of_the_mean_potential_at_the_atoms_between_the_layers_mV": {"r²SCAN+rVV10": 5.4, "rev-vdW-DF2": 9.6, "rev-vdW-DF2 with spin–orbit coupling": 9.6, "optB86b-vdW": 9.5, "LDA": 11.8, "HSE06": 5.9}, "shear_mode_of_rigid_layers_per_cm": {"r²SCAN+rVV10": 11.6, "rev-vdW-DF2": 12.4, "optB86b-vdW": 12.5, "LDA": 13.6}, "breathing_mode_of_rigid_layers_per_cm": {"r²SCAN+rVV10": 23.6, "rev-vdW-DF2": 24.4, "optB86b-vdW": 24.8, "LDA": 27.0}, "gap_eV": {"r²SCAN+rVV10": 2.324, "rev-vdW-DF2": 2.036, "rev-vdW-DF2 with spin–orbit coupling": 1.869, "optB86b-vdW": 2.056, "LDA": 1.886, "HSE06": 2.705}, "valence_and_conduction_edges_against_the_vacuum_above_eV": {"r²SCAN+rVV10": [-5.966, -3.642], "rev-vdW-DF2": [-5.981, -3.945], "rev-vdW-DF2 with spin–orbit coupling": [-5.832, -3.963], "optB86b-vdW": [-5.906, -3.85], "LDA": [-5.763, -3.876], "HSE06": [-6.238, -3.533]}, "their_places": {"r²SCAN+rVV10": ["0.24 of the way from Γ to K, with 51% and 49% on the layers from the bottom", "Γ, with 49% and 51% on the layers from the bottom"], "rev-vdW-DF2 with spin–orbit coupling": ["0.20 of the way from Γ to K, with 51% and 49% on the layers from the bottom", "Γ, with 48% and 52% on the layers from the bottom"], "HSE06": ["0.24 of the way from Γ to K, with 52% and 48% on the layers from the bottom", "Γ, with 48% and 52% on the layers from the bottom"]}}, "bridge": {"sites": "midway between the hollows", "energy_over_the_first_hollow_meV_per_cell": {"r²SCAN+rVV10": 15.42, "LDA": 17.58, "HSE06-D3(BJ)": 19.6}, "spacing_A": {"r²SCAN+rVV10": 3.577, "LDA": 3.363}, "upward_force_left_on_the_upper_layer_eV_per_A_per_cell": {"HSE06-D3(BJ)": -0.061}}, "eclipsed": {"sites": "AbC CbA", "energy_over_the_first_hollow_meV_per_cell": {"r²SCAN+rVV10": 72.32, "LDA": 68.33, "HSE06-D3(BJ)": 97.51}, "spacing_A": {"r²SCAN+rVV10": 4.132, "rev-vdW-DF2": 4.065, "optB86b-vdW": 4.05, "LDA": 3.945}, "upward_force_left_on_the_upper_layer_eV_per_A_per_cell": {"HSE06-D3(BJ)": -0.052}}}, "sliding_between_the_hollows": {"change_in_the_step_from_the_first_to_the_second_mV": {"r²SCAN+rVV10": -9.6, "rev-vdW-DF2": -19.3, "optB86b-vdW": -18.7, "LDA": -23.4, "HSE06-D3(BJ)": -10.3}, "half_the_change_in_polarisation_pC_per_m": {"r²SCAN+rVV10": 0.043, "rev-vdW-DF2": 0.085, "optB86b-vdW": 0.083, "LDA": 0.103, "HSE06-D3(BJ)": 0.045}, "methods_agree_on_that_change's_sign": "yes", "barrier_from_the_lower_hollow_meV_per_cell": {"r²SCAN+rVV10": 15.42, "LDA": 17.58}, "barrier_from_the_lower_hollow_meV_per_A2": {"r²SCAN+rVV10": 0.999, "LDA": 1.186}, "largest_shear_stress_out_of_the_lower_hollow_MPa": {"r²SCAN+rVV10": 207.0, "LDA": 255.0}}, "lone_wall_between_opposite_domains": {"model": "These are worked out from each method's sliding curve and the layer's stiffness, by the continuum Frenkel–Kontorova model of two flat sheets that share the strain, and not from a cell with a wall in it. A shear wall runs along the slip, and a tensile one across it. The width is the slip over its steepest gradient.", "layer's_C11_and_C12_N_per_m": {"r²SCAN+rVV10": [28.7, 6.8], "rev-vdW-DF2": [26.0, 6.3], "optB86b-vdW": [26.5, 6.6], "LDA": [28.2, 7.1]}, "shear_wall's_energy_eV_per_nm": {"r²SCAN+rVV10": 0.427, "rev-vdW-DF2": 0.424, "optB86b-vdW": 0.429, "LDA": 0.453}, "shear_wall's_width_nm": {"r²SCAN+rVV10": 3.19, "rev-vdW-DF2": 2.89, "optB86b-vdW": 2.88, "LDA": 2.81}, "tensile_wall's_energy_eV_per_nm": {"r²SCAN+rVV10": 0.691, "rev-vdW-DF2": 0.689, "optB86b-vdW": 0.699, "LDA": 0.74}, "tensile_wall's_width_nm": {"r²SCAN+rVV10": 5.16, "rev-vdW-DF2": 4.7, "optB86b-vdW": 4.69, "LDA": 4.6}}, "r²SCAN+rVV10_along_the_long_diagonal": {"shift_from_the_eclipsed_stacking_A": [0.0, 1.218, 2.437, 3.046, 3.655], "energy_meV_per_cell": [72.32, 46.02, 0.0, 8.84, 15.42], "spacing_A": [4.132, 3.848, 3.468, 3.506, 3.577], "potential's_step_mV": [0.0, 1.9, 4.8, 3.9, 0.0]}, "r²SCAN+rVV10_structure_in_the_first_hollow": {"cell_A": [[3.6554, -2.1104, 0.0], [3.6554, 2.1104, 0.0], [0.0, 0.0, 25.0]], "fractional_positions": {"I": "0.0000 0.0000 0.2905; 0.6667 0.6667 0.4306; 0.0000 0.0000 0.5693; 0.3333 0.3333 0.7096", "Ge": "0.3333 0.3333 0.3605; 0.6667 0.6667 0.6395"}}, "run_times": ["r²SCAN+rVV10 relaxation in VASP, 7 runs (3 to 6 atoms): 67 to 1,274 s each on 8 vCPUs (AMD EPYC).", "r²SCAN+rVV10 relaxation in VASP, 4 runs (6 atoms): 479 to 806 s each on 16 vCPUs (AMD EPYC, Intel Xeon).", "r²SCAN+rVV10 single point and bands in VASP (6 atoms): 241 s on 16 vCPUs (AMD EPYC).", "r²SCAN+rVV10 single points in VASP (6 atoms): 697 s on 8 vCPUs (Intel Xeon).", "rev-vdW-DF2 relaxation in VASP, 9 runs (3 to 6 atoms): 44 to 460 s each on 8 vCPUs (AMD EPYC).", "rev-vdW-DF2 single point and bands in VASP (6 atoms): 142 s on 8 vCPUs (AMD EPYC).", "rev-vdW-DF2 single point and bands with spin–orbit coupling in VASP (6 atoms): 515 s on 16 vCPUs (AMD EPYC).", "rev-vdW-DF2 single points in VASP (6 atoms): 234 s on 8 vCPUs (AMD EPYC).", "optB86b-vdW relaxation in VASP, 9 runs (3 to 6 atoms): 45 to 692 s each on 8 vCPUs (AMD EPYC).", "optB86b-vdW single point and bands in VASP (6 atoms): 183 s on 8 vCPUs (AMD EPYC).", "optB86b-vdW single points in VASP (6 atoms): 275 s on 8 vCPUs (AMD EPYC).", "LDA relaxation in VASP, 9 runs (3 to 6 atoms): 38 to 488 s each on 8 vCPUs (AMD EPYC, Intel Xeon).", "LDA single point and bands in VASP (6 atoms): 126 s on 8 vCPUs (AMD EPYC).", "LDA single points in VASP (6 atoms): 290 s on 8 vCPUs (AMD EPYC).", "HSE06-D3(BJ) single point in VASP, 3 runs (6 atoms): 425 to 549 s each on 32 vCPUs (AMD EPYC).", "r²SCAN+rVV10 single points with spin in VASP (6 atoms): 647 s on 8 vCPUs (AMD EPYC).", "r²SCAN+rVV10 single points of the layers, together and alone, in VASP (6 atoms): 300 s on 8 vCPUs (AMD EPYC)."]}